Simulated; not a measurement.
{"formula": "Gd3CdAlS7", "space_group": "P6_3", "property": "lattice thermal conductivity", "of": {"temperature_K": 600}, "method": {"name": "the phonons' Boltzmann equation with three-phonon, four-phonon and isotope scattering but none by spins, and wave-like tunnelling between branches, on forces from r²SCAN", "program": "The DFT code, phono3py 4.13 and FourPhonon 1.3, with our own scripts for the force constants", "known_error": "In our test of r²SCAN near 300 K on 7 crystals with such strongly damped phonons, it was typically a factor of 1.4 from the measured value, and mostly too low. None of those was a metal or a magnet, or held hydrogen."}, "notes": ["The crystal is taken as perfectly ordered, and any mixing of its elements on one kind of site, as in a solid solution, would usually lower the conductivity, and greatly if their masses differ widely.", "The conductivity is a mean over directions, for the perfect lattice as it is at 0 K, whether or not that survives to this temperature.", "The force constants were fitted to the forces in 58 randomly displaced supercells, with Born charges found by perturbation theory with PBEsol, on the crystal as relaxed in that.", "The strongest bonds set the cubic forces' share, which says little of a loosely held atom.", "The carriers' medians are weighted by the heat that each mode carries, and that of the free path needn't be the product of the other two. These medians follow whichever modes still carry the heat, so more scattering can raise them.", "Branches are counted from the lowest at each wavevector.", "The phonons' mesh has 225 wavevectors, and a listed mode's share of the heat is that of all its equivalent wavevectors together. The modes nearest Γ also stand for the longer waves that the mesh misses, so their shares, and those of the lowest frequencies, depend on the mesh.", "Tunnelling between branches is in the conductivity, and is left out of the shares of the heat and of the medians.", "The heat capacity and the diffusivity too are the vibrations' alone.", "Wavevectors q are in the reciprocal axes of the conventional cell.", "The remaining notes are on the crystal's structure and ground state.", "The gap in r²SCAN is typically 20 to 30% too narrow, by our tests.", "r²SCAN can choose the wrong magnetic order, or give one to a crystal that really has none."], "caution": "Some of these results are doubtful; see the notes after them.", "structure": {"cell": {"a": 9.806, "c": 6.263}, "sites": [["Gd", "6c", 0.1525, 0.3818, 0], ["Cd", "2a", 0, 0, 0.316], ["Al", "2b", "1/3", "2/3", 0.4234], ["S", "2b", "1/3", "2/3", 0.7835], ["S", "6c", 0.0957, 0.5734, 0.2683], ["S", "6c", 0.1104, 0.2556, 0.5837]], "relaxed_in": "r²SCAN", "starting_structure": "a calculated one from the Materials Project"}, "values": {"conductivity_W_per_m_K": 0.84, "conductivity_by_axis_W_per_m_K": {"a": 0.76, "b": 0.76, "c": 1.0}, "isotopically_pure_conductivity_W_per_m_K": 0.85, "conductivity_in_100_nm_grains_W_per_m_K": 0.74, "conductivity_by_axis_within_one_100_nm_grain_W_per_m_K": {"a": 0.67, "b": 0.67, "c": 0.87}, "frequency_below_which_heat_is_carried_in_100_nm_grains_cm-1": {"50%": 35, "90%": 104}, "percent_of_heat_by_the_lowest_three_branches_in_100_nm_grains": 77, "lattice_thermal_diffusivity_mm2_per_s": 0.45, "isochoric_heat_capacity_MJ_per_m3_K": 1.86, "heat_carriers": {"median_free_path_nm": 16, "median_speed_km_per_s": 2.1, "median_lifetime_ps": 6.3, "percent_of_heat_capacity_that_carries_half_the_heat": 0.38}, "frequency_below_which_heat_is_carried_cm-1": {"50%": 33, "90%": 85}, "percent_of_heat_by_frequency_cm-1": {"0 to 20": 10, "20 to 40": 53, "40 to 60": 21, "60 to 80": 5, "80 to 100": 2, "100 to 120": 1, "120 to 140": 2, "140 to 160": 0, "160 to 180": 1, "over 180": 4}, "percent_of_heat_by_branch": {"1": 32, "2": 26, "3": 24, "4": 2, "5": 1, "6": 0, "7 to 72": 15}, "modes_that_carry_the_most_heat": [{"branch": 1, "at": "q = (1/5, 0, 1/9)", "equivalent_wavevectors": 12, "frequency_cm-1": 22, "speed_km_per_s": 2.1, "lifetime_ps": 14, "percent_of_heat": 7.7}, {"branch": 3, "at": "q = (1/5, 0, 0)", "equivalent_wavevectors": 6, "frequency_cm-1": 33, "speed_km_per_s": 3.7, "lifetime_ps": 7.3, "percent_of_heat": 7.3}, {"branch": 3, "at": "q = (1/5, 0, 1/9)", "equivalent_wavevectors": 12, "frequency_cm-1": 42, "speed_km_per_s": 3.4, "lifetime_ps": 5.2, "percent_of_heat": 7.3}, {"branch": 3, "at": "q = (0, 0, 1/9)", "equivalent_wavevectors": 2, "frequency_cm-1": 25, "speed_km_per_s": 4.2, "lifetime_ps": 22, "percent_of_heat": 7.1}, {"branch": 1, "at": "q = (1/5, 0, 0)", "equivalent_wavevectors": 6, "frequency_cm-1": 20, "speed_km_per_s": 2.4, "lifetime_ps": 14, "percent_of_heat": 6.0}, {"branch": 2, "at": "q = (1/5, 0, 1/9)", "equivalent_wavevectors": 12, "frequency_cm-1": 25, "speed_km_per_s": 2.3, "lifetime_ps": 9.1, "percent_of_heat": 6.0}, {"branch": 2, "at": "q = (1/5, 0, 0)", "equivalent_wavevectors": 6, "frequency_cm-1": 21, "speed_km_per_s": 2.5, "lifetime_ps": 11, "percent_of_heat": 5.2}, {"branch": 1, "at": "q = (1/5, 0, 2/9)", "equivalent_wavevectors": 12, "frequency_cm-1": 32, "speed_km_per_s": 2.2, "lifetime_ps": 7.2, "percent_of_heat": 3.4}], "heat_capacity_weighted_anharmonic_linewidth_percent_of_frequency": 5.8, "cubic_forces_at_classical_thermal_displacements_percent_of_harmonic": 25, "four_phonon_percent_of_heat_carrying_phonons_scattering": 11, "tunnelling_percent_of_conductivity": 34}, "ground_state": {"method": "r²SCAN", "program": "dft", "energy_above_hull_meV_per_atom": 46, "magnetic_order": "antiferromagnetic", "kind_of_order_is_decided_in_this_method": false}, "notes_on_the_results": {"notes": ["The forces are those of the antiferromagnetic state that was calculated, at 0 K. Its spins then have less symmetry than the crystal, so the fit averages the force constants over their domains, and misses the harmonic forces by 0.5%. Heat that the spins carry is left out, and so is their scattering of phonons. That scattering would lower the lattice's part, above all where the spins are disordered. In our test at 300 K, MnF₂, MnO and MnTe, and NiO and Fe₂O₃ with a U, came out at 0.7 to 1.4 times their measured conductivities, but Cr₂O₃ at 3.4 times.", "The conductivity would be 9% higher without four-phonon scattering, and unchanged in the relaxation-time approximation.", "Our own correction for the longest sound waves, which phono3py's mesh samples poorly, gives 13% of the conductivity.", "The grains' walls are taken to scatter every phonon. The conductivity in grains includes 0.29 W/(m K) of tunnelling, which was calculated again with the walls' scattering added to the modes' widths. The values by axis within one grain include tunnelling.", "Tunnelling isn't calculated again for the mean values without four-phonon scattering and with one isotope of each element, but is held at 0.29 W/(m K).", "By the fitted force constants, the lowest optical mode at Γ is 46 cm⁻¹, moving the atoms mostly perpendicular to c, with 90% of its kinetic energy on Gd; and the lowest mode of the waves that double the cell, at M, is 41 cm⁻¹, moving the atoms mostly perpendicular to c, with 67% of its kinetic energy on Gd, 18% on S and 15% on Cd. A mode can be low because its atoms are heavy, so these shares needn't show which atom is held most loosely.", "At 600 K its phonons are strongly damped. Heat then also shifts their frequencies, which is left out, and can change the value by a third or more.", "A separate calculation of its harmonic spectrum, by frozen waves, found no imaginary mode at its own wavevectors.", "The remaining notes are on the crystal's structure and ground state.", "The magnetic order is undecided, since the lowest states are too close to rank with confidence."]}, "run_times": {"this_property": ["Drawing of randomly displaced supercells: 2 s on 4 vCPUs (AMD EPYC).", "r²SCAN single point, 62 runs (spin-polarised): from 24 s (72 atoms, 3 k-points) to 6.0 min (120 atoms, 12 k-points) on 16 vCPUs, summing to 67 min.", "PBEsol single point, 2 runs (24 atoms, spin-polarised): 23 s (36 k-points) and 52 s (80 k-points) on 16 vCPUs (AMD EPYC).", "PBEsol relaxation (24 atoms, 36 k-points, spin-polarised, 7 steps): 51 s on 16 vCPUs (AMD EPYC).", "PBEsol single point with band energies, 2 runs (24 atoms, 80 k-points, spin-polarised): 96 s (bands at 82 k-points) and 98 s (bands at 109 k-points) on 16 vCPUs (AMD EPYC).", "PBEsol DFPT permittivity and Born charges with their ground state (24 atoms, 48 k-points, further k-points of its own for the field's response, spin-polarised): 3.6 min on 16 vCPUs (AMD EPYC).", "phono3py and FourPhonon, phonon Boltzmann transport with three-phonon scattering and randomly sampled four-phonon processes, after a fit of force constants to given forces (24 atoms, 225 three-phonon q-points): 3.0 min on 16 vCPUs (AMD EPYC).", "Together these used 21 vCPU-hours."]}}